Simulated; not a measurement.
{"formula": "Sn(SeO3)2", "space_group": "Pa-3", "property": "Raman spectrum", "method": {"name": "harmonic modes at Γ, from force constants, Born charges and Raman tensors by perturbation theory in r²SCAN, with Placzek's formula for a powder's areas at 532 nm and 300 K, off resonance", "program": "The DFT code, with our own scripts for the modes, their symmetries and their areas", "known_error": "In our tests on 40 insulators, half of 110 measured Raman lines were met within 1.4%, and nine in ten within 7%; the line of largest area was the one that is measured strongest in 8 of 10 crystals (whose spectra we took from memory), and no efficiency was set against a measured one."}, "notes": ["Strongest means of largest area. Widths aren't calculated, and a narrow line may stand taller.", "Only a few kinds of bond are examined in naming a mode's motion, so it may also stretch others.", "The values leave out spin–orbit coupling.", "The remaining notes are on the crystal's structure and ground state.", "The gap in r²SCAN is typically 20 to 30% too narrow, by our tests."], "structure": {"cell": {"a": 8.226}, "sites": [["Sn", "4a", 0, 0, 0], ["Se", "8c", 0.3332, 0.3332, 0.3332], ["O", "24d", 0.0332, 0.7446, 0.465]], "relaxed_in": "r²SCAN", "starting_structure": "a calculated one from the Materials Project"}, "values": {"lines_allowed_by_symmetry": 20, "strongest_line_cm-1": 536, "strongest_line_percent_of_area": 43, "strongest_line_efficiency_1e-9_per_cm_per_sr": 250, "total_efficiency_1e-9_per_cm_per_sr": 590, "lines": [{"frequency_cm-1": 47, "symmetry": "Tg", "area_percent_of_strongest": null, "kinetic_energy_and_motion": "O 79%, Se 21%; turns SeO₃ groups"}, {"frequency_cm-1": 93, "symmetry": "Ag", "area_percent_of_strongest": 43, "kinetic_energy_and_motion": "Se 71%, O 29%; shifts SeO₃ groups"}, {"frequency_cm-1": 101, "symmetry": "Tg", "area_percent_of_strongest": "<1", "kinetic_energy_and_motion": "Se 66%, O 34%; shifts SeO₃ groups"}, {"frequency_cm-1": 122, "symmetry": "Tg", "area_percent_of_strongest": 3, "kinetic_energy_and_motion": "Se 72%, O 28%; shifts SeO₃ groups"}, {"frequency_cm-1": 165, "symmetry": "Eg", "area_percent_of_strongest": "<1", "kinetic_energy_and_motion": "Se 75%, O 25%; shifts SeO₃ groups"}, {"frequency_cm-1": 175, "symmetry": "Tg", "area_percent_of_strongest": 1, "kinetic_energy_and_motion": "Se 53%, O 47%; shifts SeO₃ groups"}, {"frequency_cm-1": 191, "symmetry": "Ag", "area_percent_of_strongest": "<1", "kinetic_energy_and_motion": "O 98%; turns SeO₃ groups"}, {"frequency_cm-1": 238, "symmetry": "Eg", "area_percent_of_strongest": 5, "kinetic_energy_and_motion": "O 98%"}, {"frequency_cm-1": 266, "symmetry": "Tg", "area_percent_of_strongest": "<1", "kinetic_energy_and_motion": "O 95%"}, {"frequency_cm-1": 291, "symmetry": "Tg", "area_percent_of_strongest": "<1", "kinetic_energy_and_motion": "O 95%"}, {"frequency_cm-1": 430, "symmetry": "Tg", "area_percent_of_strongest": 2, "kinetic_energy_and_motion": "O 89%"}, {"frequency_cm-1": 431, "symmetry": "Eg", "area_percent_of_strongest": 5, "kinetic_energy_and_motion": "O 93%; bends SeO₃ groups"}, {"frequency_cm-1": 434, "symmetry": "Tg", "area_percent_of_strongest": "<1", "kinetic_energy_and_motion": "O 84%, Se 16%"}, {"frequency_cm-1": 536, "symmetry": "Ag", "area_percent_of_strongest": 100, "kinetic_energy_and_motion": "O 79%, Se 21%; bends SeO₃ groups"}, {"frequency_cm-1": 563, "symmetry": "Tg", "area_percent_of_strongest": "<1", "kinetic_energy_and_motion": "O 82%, Se 18%; bends SeO₃ groups"}, {"frequency_cm-1": 677, "symmetry": "Tg", "area_percent_of_strongest": 33, "kinetic_energy_and_motion": "O 85%; stretches Se–O antisymmetrically"}, {"frequency_cm-1": 679, "symmetry": "Eg", "area_percent_of_strongest": 1, "kinetic_energy_and_motion": "O 84%, Se 16%; stretches Se–O antisymmetrically"}, {"frequency_cm-1": 832, "symmetry": "Tg", "area_percent_of_strongest": 15, "kinetic_energy_and_motion": "O 90%; stretches Se–O"}, {"frequency_cm-1": 864, "symmetry": "Tg", "area_percent_of_strongest": 1, "kinetic_energy_and_motion": "O 91%; stretches Se–O"}, {"frequency_cm-1": 876, "symmetry": "Ag", "area_percent_of_strongest": 24, "kinetic_energy_and_motion": "O 94%; stretches Se–O symmetrically"}], "optical_modes_by_where_symmetry_allows_them": {"Raman": "4Ag + 4Eg + 12Tg", "infrared": "14Tu", "neither Raman nor infrared": "5Au + 5Eu"}, "mean_electronic_permittivity": 3.24}, "ground_state": {"method": "r²SCAN", "program": "dft", "energy_above_hull_meV_per_atom": 0, "magnetic_order": "none"}, "notes_on_the_results": {"notes": ["Its lines under 50 cm⁻¹ aren't counted among the strongest, in the shares or in the efficiencies. They lie close to the laser's own line, and their areas go nearly as the inverse square of an unsure frequency. As calculated, and in percent of the strongest line above 50 cm⁻¹, the area is 10 at 47 cm⁻¹.", "In the vibration at 536 cm⁻¹, with the largest move of an atom taken as 0.1 Å, the first-order changes of length include +0.04 Å for Se–O (1.71 Å long) and +0.07 Å for Sn–O (2.05 Å long).", "A separate calculation of its harmonic spectrum, by frozen waves, found no imaginary mode at its own wavevectors."]}, "run_times": {"this_property": ["r²SCAN DFPT Γ-point phonons, permittivity and Born charges with their ground state (36 atoms, 3×3×3 k-mesh, further k-points of its own for the field's response): 83 s on 16 vCPUs (AMD EPYC).", "r²SCAN DFPT Raman tensors and χ⁽²⁾ with their ground state (36 atoms, 2×2×2 k-mesh, 3×3×3 k-mesh for the density and further k-points of its own for the field's response): 2.7 min on 16 vCPUs (Intel Xeon).", "Together these used 65 vCPU-minutes."]}}